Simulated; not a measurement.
{"conductor": "Rh (fcc)", "boundary": "Σ9 (110) twist boundary", "disorientation_deg": 38.9, "series": ["The resistance of grain boundaries in Rh (fcc): twist on (110)", "The resistance of the Σ9 (110) twist boundary in cubic conductors"], "method": "Landauer transmission at zero bias between two semi-infinite perfect crystals, from plane-wave PAW DFT in our DFT code, in r²SCAN, PBEsol and LAK (the meta-GGA of Lebeda, Aschebrock and Kümmel), all on one structure. The junction's potential comes from a slab of 319 atoms, with about 15 Å or more of each crystal, k-points that span 38 Å or more, a Gaussian smearing of 0.1 eV and no search for lower electronic states. Each crystal's potential comes from a bulk run of its own. The plane waves fade out smoothly around 450 eV in r²SCAN, 360 eV in PBEsol and 570 eV in LAK. The conductance per area, G, is averaged over the electrons' energies at 300 K, with the atoms at rest, and is summed over 184 inequivalent k-points in r²SCAN, which the program refined. With G₁ and G₂ the perfect crystals' ballistic conductances, the specific resistance is 1/G − (1/G₁ + 1/G₂)/2, a formula that takes the arriving electrons' directions to be randomised. 1 fΩ m² is 10⁻¹⁵ Ω m². In r²SCAN, PBEsol and LAK we left out the program's second self-consistent run, at 300 K and on refined k-points.", "structure_found_by": "The clean boundary is flat, ordered and at 0 K. 5,591 trials on interatomic potentials, ranked by the learned potential PET-MAD, proposed its forms. r²SCAN relaxed the best in a periodic bicrystal, whose boundaries are about 13 Å apart, and this is the lowest that ended soundly, or the simplest that ties with it. It was then set between two perfect crystals at r²SCAN's lattice, which were held at the offset of that bicrystal's grains, and r²SCAN relaxed the 18 Å between them again, in a slab with about 7 Å or more of each.", "tests": "On 15 ordered grain boundaries in 11 conductors, 25 Å of each crystal in the slab changed the resistance by at most 0.5%. Relaxing a region about 10 Å thicker around each of those boundaries changed its resistance by at most 2%. As a second code, SIESTA with TBtrans repeated 200 of our smaller ordered boundaries in PBEsol, on the same structures and by the same formula. Of those, 95 had a guest, and 183 were drawn at random. It gave no result on 2 more. Our DFT code's whole resistance differed from SIESTA's by a median 1.3%, and by at most 20%.", "lab_check": "This method missed its lab check. As a share of what measured polycrystals show for each boundary crossed, which is itself uncertain by up to twofold, the median resistance of clean coincidence boundaries was about 90% in Al, 20% in Cu and 20% in Ni. Against less certain measurements it was about 50% in Au and 80% in Mo. Aluminium's coherent twin resisted 9 times as much as in its one measurement, in each of two programs. Earlier studies by this method missed too, as real boundaries in bulk metals resisted more than the calculated ones.", "doubts": ["Some of these results are doubtful; see the notes after them."], "results": {"r²SCAN": {"specific_resistance_fOhm_m2": 0.412, "conductance_per_fOhm_m2": 1.185, "perfect_crystal's_ballistic_conductance_per_fOhm_m2": 2.32, "percent_of_channels_reflected": 48.9, "percent_that_must_reflect_for_want_of_a_channel_at_the_same_wavevector_of_this_cell": 2.0, "program's_estimate_of_the_k_sum's_error_in_the_conductance_percent": 0.7}, "PBEsol": {"specific_resistance_fOhm_m2": 0.42, "conductance_per_fOhm_m2": 1.17, "perfect_crystal's_ballistic_conductance_per_fOhm_m2": 2.3, "percent_of_channels_reflected": 49.1, "percent_that_must_reflect_for_want_of_a_channel_at_the_same_wavevector_of_this_cell": 3.0, "program's_estimate_of_the_k_sum's_error_in_the_conductance_percent": 0.9}, "LAK": {"specific_resistance_fOhm_m2": 0.403, "conductance_per_fOhm_m2": 1.206, "perfect_crystal's_ballistic_conductance_per_fOhm_m2": 2.34, "percent_of_channels_reflected": 48.5, "percent_that_must_reflect_for_want_of_a_channel_at_the_same_wavevector_of_this_cell": 3.0, "program's_estimate_of_the_k_sum's_error_in_the_conductance_percent": 0.6}}, "range_across_methods_as_percent_of_their_mean": 4.2, "resistivity_that_one_such_boundary_across_a_line_every_10_nm_would_add_uOhm_cm": {"r²SCAN": 4.12, "PBEsol": 4.2, "LAK": 4.03}, "copper_calculated_likewise": {"boundary": "Σ9 (110) twist boundary", "specific_resistance_fOhm_m2": {"r²SCAN": 0.239, "PBEsol": 0.238, "LAK": 0.245}, "this_boundary's_over_that": {"r²SCAN": 1.7, "PBEsol": 1.8, "LAK": 1.6}}, "the_boundary": {"about": "In r²SCAN, for the clean boundary in the periodic bicrystal. A bond joins atoms within 3.24 Å. An atom is disturbed if its neighbours lie, as a root mean square, over a tenth of the shortest bond from their places in either grain.", "lattice_constants_A": [3.801, 3.801, 3.801], "energy_J_m2": 1.677, "excess_volume_A3_per_A2": 0.33, "repeat's_area_A2": 91.9, "the_boundary's_plane_is": "no mirror or glide plane", "disturbed_atoms_per_nm2": 43.5, "net_bonds_missing_per_nm2": 25.0, "shortest_distances_A": {"bicrystal": {"Rh–Rh": 2.42}, "bulk": {"Rh–Rh": 2.69}}}, "its_electrons": {"method": "r²SCAN", "percent_reflected_at_0.15_eV_below_the_Fermi_level_at_it_and_0.15_eV_above": [50, 49, 48], "least_and_most_Bader_charge_e": {"between_the_crystals": {"Rh": [-0.03, 0.03]}, "in_the_lower_crystal": {"Rh": 0.0}}}, "structure": {"repeat_in_the_plane_A": [[8.0623, 0.0, 0.0], [0.0, 11.4019, 0.0]], "lower_crystal": {"fills_the_heights_below_A": 4.497, "vectors_A": [[-0.8958, -2.5337, 0.0], [3.5833, -1.2669, 0.0], [-1.3437, 1.9003, 1.3437]], "atoms_A": [["Rh", 7.39, 12.352, 6.512]]}, "atoms_between_A": [["Rh", 0.671, 10.452, 5.148], ["Rh", 4.257, 9.186, 5.148], ["Rh", 7.837, 7.917, 5.162], ["Rh", 3.359, 6.654, 5.168], ["Rh", 6.943, 5.386, 5.157], ["Rh", 2.463, 4.118, 5.152], ["Rh", 6.046, 2.848, 5.157], ["Rh", 1.568, 1.581, 5.168], ["Rh", 5.153, 0.319, 5.164], ["Rh", 7.389, 0.954, 6.529], ["Rh", 2.913, 11.089, 6.514], ["Rh", 6.496, 9.82, 6.493], ["Rh", 2.016, 8.549, 6.513], ["Rh", 5.601, 7.281, 6.528], ["Rh", 1.116, 6.024, 6.517], ["Rh", 4.698, 4.747, 6.494], ["Rh", 0.229, 3.487, 6.494], ["Rh", 3.81, 2.214, 6.52], ["Rh", 0.676, 10.449, 7.812], ["Rh", 4.251, 9.188, 7.813], ["Rh", 2.461, 4.118, 7.837], ["Rh", 6.938, 5.388, 7.842], ["Rh", 6.051, 2.844, 7.843], ["Rh", 5.157, 0.324, 7.87], ["Rh", 3.357, 6.646, 7.858], ["Rh", 1.572, 1.589, 7.861], ["Rh", 7.832, 7.912, 7.864], ["Rh", 6.494, 9.82, 9.145], ["Rh", 4.717, 4.737, 9.159], ["Rh", 0.208, 3.495, 9.159], ["Rh", 2.923, 11.107, 9.197], ["Rh", 2.011, 8.53, 9.198], ["Rh", 1.106, 6.02, 9.217], ["Rh", 5.607, 7.277, 9.227], ["Rh", 3.818, 2.218, 9.225], ["Rh", 7.38, 0.957, 9.23], ["Rh", 4.257, 9.174, 10.455], ["Rh", 0.674, 10.462, 10.451], ["Rh", 2.457, 4.128, 10.459], ["Rh", 6.947, 5.399, 10.573], ["Rh", 6.044, 2.838, 10.57], ["Rh", 3.342, 6.63, 10.574], ["Rh", 7.897, 7.877, 10.597], ["Rh", 1.596, 1.602, 10.587], ["Rh", 5.087, 0.386, 10.644], ["Rh", 6.493, 9.823, 11.704], ["Rh", 4.661, 4.672, 11.786], ["Rh", 0.248, 3.556, 11.791], ["Rh", 2.812, 11.046, 11.877], ["Rh", 2.12, 8.535, 11.91], ["Rh", 7.426, 0.955, 11.93], ["Rh", 5.582, 7.267, 11.941], ["Rh", 2.681, 2.901, 12.738], ["Rh", 2.198, 5.412, 12.74], ["Rh", 0.361, 7.004, 12.98], ["Rh", 0.451, 10.305, 13.02], ["Rh", 4.482, 9.319, 13.024], ["Rh", 4.389, 1.217, 13.068], ["Rh", 6.711, 5.322, 13.306], ["Rh", 6.23, 2.807, 13.306], ["Rh", 1.553, 0.955, 14.101], ["Rh", 3.394, 7.267, 14.112], ["Rh", 6.153, 11.09, 14.133], ["Rh", 6.844, 8.578, 14.167], ["Rh", 4.278, 4.664, 14.252], ["Rh", 0.633, 3.552, 14.257], ["Rh", 2.462, 9.799, 14.339], ["Rh", 1.057, 7.837, 15.405], ["Rh", 3.866, 0.342, 15.452], ["Rh", 5.627, 6.619, 15.457], ["Rh", 7.375, 1.592, 15.471], ["Rh", 2.015, 5.384, 15.481], ["Rh", 2.916, 2.822, 15.477], ["Rh", 6.49, 4.094, 15.586], ["Rh", 0.226, 10.448, 15.59], ["Rh", 4.706, 9.162, 15.594], ["Rh", 3.351, 7.265, 16.811], ["Rh", 1.575, 0.944, 16.814], ["Rh", 7.849, 6.004, 16.815], ["Rh", 5.139, 2.201, 16.822], ["Rh", 6.042, 11.093, 16.844], ["Rh", 6.954, 8.516, 16.845], ["Rh", 4.24, 4.727, 16.883], ["Rh", 0.686, 3.484, 16.883], ["Rh", 2.464, 9.803, 16.899], ["Rh", 5.603, 6.633, 18.175], ["Rh", 1.126, 7.898, 18.167], ["Rh", 3.802, 0.309, 18.174], ["Rh", 7.389, 1.575, 18.178], ["Rh", 2.021, 5.378, 18.194], ["Rh", 6.493, 4.104, 18.2], ["Rh", 2.907, 2.833, 18.195], ["Rh", 4.708, 9.174, 18.226], ["Rh", 0.22, 10.435, 18.226], ["Rh", 3.359, 7.268, 19.525], ["Rh", 7.843, 6.009, 19.53], ["Rh", 1.569, 0.939, 19.526], ["Rh", 5.146, 2.197, 19.533], ["Rh", 6.048, 11.073, 19.542], ["Rh", 6.944, 8.535, 19.54], ["Rh", 4.261, 4.734, 19.559], ["Rh", 0.667, 3.474, 19.56], ["Rh", 2.465, 9.804, 19.562], ["Rh", 0.227, 10.437, 20.887], ["Rh", 3.805, 0.303, 20.871], ["Rh", 7.391, 1.567, 20.864], ["Rh", 2.911, 2.836, 20.876], ["Rh", 6.495, 4.104, 20.88], ["Rh", 2.016, 5.373, 20.876], ["Rh", 5.6, 6.641, 20.863], ["Rh", 1.124, 7.904, 20.868], ["Rh", 4.702, 9.172, 20.887], ["Rh", 6.047, 11.074, 22.231], ["Rh", 1.567, 0.939, 22.228], ["Rh", 5.15, 2.202, 22.215], ["Rh", 0.669, 3.47, 22.234], ["Rh", 4.258, 4.739, 22.234], ["Rh", 7.839, 6.007, 22.215], ["Rh", 3.36, 7.27, 22.228], ["Rh", 6.943, 8.537, 22.232], ["Rh", 2.464, 9.805, 22.24]], "upper_crystal": {"fills_the_heights_above_A": 22.891, "vectors_A": [[0.8958, -2.5337, 0.0], [3.5833, 1.2669, 0.0], [-2.2395, 0.6334, 1.3437]], "atoms_A": [["Rh", 2.464, 9.805, 19.532]]}}, "notes_on_the_results": {"doubts": ["In the transmission's longer slab r²SCAN leaves a force of 0.11 eV/Å on a relaxed atom."]}, "run_times": ["r²SCAN relaxation between two leads, in our DFT code (211 atoms): 1,081 s on 32 vCPUs (AMD EPYC 9755).", "r²SCAN transmission in our DFT code (319 atoms): 586 s on one H100.", "PBEsol transmission in our DFT code (319 atoms): 476 s on one H100.", "LAK transmission in our DFT code (319 atoms): 664 s on one H100."]}